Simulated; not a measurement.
{"formula": "La2RuCu3", "space_group": "Cm", "property": "Bader charges", "method": {"name": "r²SCAN, with Bader's analysis of the density", "program": "our DFT code", "known_error": "In our tests on over 100 crystals, our DFT code's and VASP's mean charges of an element differed by 0.01 e in the median, and by about 0.3 e at most, in perchlorates, where our DFT code's match a calculation with all the electrons."}, "notes": ["Sites are numbered by element in the order of the structure's list, and are given only where an element's atoms differ by 0.05 e or more.", "A Bader charge is not an oxidation state: in a salt it's usually smaller, and in an alloy it also counts how the atoms share the space.", "Our own script averages the atoms' charges, and gives any maximum of the density on a bond between two like atoms of a non-metal or metalloid to those atoms.", "Electrons between the atoms, as in an electride, count as an atom's unless the density has a maximum there."], "caution": "The crystal's structure or ground state is in some doubt; see the notes after the results.", "structure": {"cell": {"a": 10.203, "b": 4.225, "c": 7.337, "beta": 131.12}, "sites": [["La", "2a", 0, 0, 0], ["La", "2a", 0.0875, 0, 0.5902], ["Ru", "2a", 0.4201, 0, 0.6292], ["Cu", "2a", 0.3866, 0, 0.2041], ["Cu", "2a", 0.7186, 0, 0.4088], ["Cu", "2a", 0.7229, 0, 0.0377]], "relaxed_in": "r²SCAN", "starting_structure": "a calculated one from the Alexandria database"}, "values": {"mean_charges_e": {"La": 1.34, "Ru": -1.08, "Cu": -0.53}, "charges_of_unlike_sites_e": {"La1": 1.38, "La2": 1.29}, "mean_basin_volumes_Å3": {"La": 21.8, "Ru": 23.0, "Cu": 17.5}}, "ground_state": {"method": "r²SCAN", "program": "our DFT code", "energy_above_hull_meV_per_atom": 63, "magnetic_order": "none"}, "notes_on_the_results": {"notes": ["The remaining notes are on the crystal's structure and ground state.", "Started from a learned potential's guess instead, DFT relaxes the crystal into another form, with space group Cm and 20.33 Å³ per atom, which is 11 meV per atom lower, and which the energy above the hull doesn't count."]}, "run_times": {"this_property": ["Our DFT code, r²SCAN single point with Bader charges (6 atoms, 768 k-points): 72 s on 4 vCPUs (AMD EPYC)."]}}